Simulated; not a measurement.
{"formula": "Sr3Hf2O7", "space_group": "I4/mmm", "property": "surface energy and band edges", "of": {"face": "(1 1 0)", "termination": "half a plane of O, with Sr3Hf2O3 at 1.45 Å beneath it as cut"}, "method": {"name": "r²SCAN on a slab, with HSE06 for the band edges that are marked so", "program": "dft", "known_error": "In our tests on ten faces, ionisation energies were on average 0.4 eV off in HSE06 and 0.8 in r²SCAN, and up to 1.1 and 1.7 too low (MgO), and seven faces' affinities 0.3 and 0.4 eV off on average, and up to 0.9 and 1.2; the surface energy is untested."}, "notes": ["The cut leaves half of one plane on each side, and a face that ends in a whole plane can have very different values.", "The cut breaks 23.1 Sr–O (2.77 to 2.92 Å) and 6.6 Hf–O (2.05 Å) bonds per nm², for the two new faces together.", "The slab is bare and stoichiometric. A learned potential (PET-OMat) chose its cut and starting positions, from which r²SCAN relaxed it, with its middle held. A reconstruction may have been missed.", "The values leave out spin–orbit coupling.", "The remaining notes are on the crystal's structure and ground state.", "The gap in r²SCAN is typically 20 to 30% too narrow, by our tests."], "caution": "Some of these results are doubtful; see the notes after them.", "structure": {"cell": {"a": 4.108, "c": 20.902}, "sites": [["Sr", "2a", 0, 0, 0], ["Sr", "4e", 0, 0, 0.1865], ["Hf", "4e", 0, 0, 0.4004], ["O", "2b", 0, 0, 0.5], ["O", "4e", 0, 0, 0.3014], ["O", "8g", 0, 0.5, 0.0979]], "relaxed_in": "r²SCAN", "starting_structure": "a calculated one from the Alexandria database", "slab": {"atoms": 72, "thickness_A": 17.4, "surface_cell": {"a": 5.81, "b": 10.85, "gamma": 105.5}}}, "values": {"surface_energy_J_per_m2": 1.12, "ionisation_energy_eV": 6.02, "electron_affinity_eV": 1.74, "ionisation_energy_hse06_eV": 6.67, "electron_affinity_hse06_eV": 1.4, "gap_at_face_eV": 4.28, "tensile_surface_stress_averaged_over_directions_N_per_m": 1.5, "outer_atoms_move_out_from_slab_middle_A": {"O": -0.52}}, "ground_state": {"method": "r²SCAN", "program": "dft", "energy_above_hull_meV_per_atom": 27, "magnetic_order": "none"}, "notes_on_the_results": {"notes": ["Relaxed in a learned potential, the crystal itself gains a little by distorting, which may have lowered this surface energy by up to 0.10 J/m².", "The remaining notes are on the crystal's structure and ground state.", "Another structure of this formula, one from the Materials Project in space group Ccce, lies 15 meV per atom below the crystal."]}, "run_times": {"this_property": ["The learned potential PET-OMat, first guess at the structure, which DFT may not use (12 atoms): 9 s on 4 vCPUs (AMD EPYC).", "The learned potential PET-OMat, screening and relaxations of candidate slabs, 3 runs (at most 128 atoms): from 68 s (1 face) to 9.4 min (14 faces) on 16 vCPUs (AMD EPYC), summing to 13 min.", "r²SCAN relaxation in a fixed cell, 2 runs (16 k-points, cell with vacuum): 7 s (12 atoms, 4 steps) and 14 s (24 atoms, 3 steps) on 4 vCPUs (AMD EPYC).", "r²SCAN relaxation in a fixed cell, 4 runs (cell with vacuum): from 28 s (48 atoms, 9 k-points, 5 steps) to 87 s (120 atoms, 4 k-points, 8 steps) on 16 vCPUs (AMD EPYC), summing to 3.3 min.", "r²SCAN single point, 7 runs: from 5 s (12 atoms, 9 k-points, cell with vacuum) to 59 s (48 atoms, 8 k-points, cell with vacuum) on 4 vCPUs (AMD EPYC), summing to 2.0 min.", "r²SCAN single point, 5 runs (cell with vacuum): from 19 s (48 atoms, 9 k-points) to 66 s (120 atoms, 6 k-points) on 16 vCPUs (AMD EPYC), summing to 3.0 min.", "r²SCAN single point with band energies, 3 runs (cell with vacuum): from 13 s (24 atoms, 25 k-points, bands at 23 k-points) to 2.4 min (120 atoms, 6 k-points, bands at 17 k-points) on 16 vCPUs (AMD EPYC), summing to 4.2 min.", "r²SCAN single point with band energies (12 atoms, 49 k-points, bands at 1 k-point): 4 s on 4 vCPUs (AMD EPYC).", "HSE06 single point with band energies (12 atoms, 49 k-points, bands at 2 k-points): 11 s on 16 vCPUs (AMD EPYC).", "HSE06 single point, 3 runs (cell with vacuum): from 7 s (12 atoms, 9 k-points) to 2.1 min (72 atoms, 4 k-points) on 16 vCPUs (AMD EPYC), summing to 4.3 min.", "Together these used 7.5 vCPU-hours.", "These runs were for 3 cuts of its faces together."]}}